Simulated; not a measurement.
{"formula": "Ca8PtZn2", "space_group": "Cm", "property": "plasma frequency and Fermi velocity", "method": {"name": "r²SCAN", "program": "The DFT code and BoltzTraP2 26.3.1", "known_error": "In our tests on 28 metals, its plasma frequencies missed the measured ones by 13% in the median and were mostly too high, most of all in the magnets Fe and FeSn, at 1.7 and 2.6 times the measured."}, "notes": ["BoltzTraP2 interpolated the bands from 3628 irreducible k-points. The sums over the Fermi surface are at 300 K, without spin–orbit coupling. The plasma frequency is Drude's, unscreened. All electrons are taken to have one mean free path λ, which isn't calculated. Correlations that make electrons heavier are left out."], "structure": {"cell": {"a": 8.73, "b": 14.018, "c": 6.614, "beta": 116.66}, "sites": [["Ca", "2a", 0, 0, 0], ["Ca", "2a", 0.3228, 0, 0.6134], ["Ca", "4b", 0.1469, 0.3139, 0.7863], ["Ca", "4b", 0.3843, 0.3753, 0.4085], ["Ca", "4b", 0.4378, 0.1292, 0.1551], ["Pt", "2a", 0.6571, 0, 0.0256], ["Zn", "4b", 0.1875, 0.1909, 0.3414]], "relaxed_in": "r²SCAN", "starting_structure": "a calculated one from the Alexandria database"}, "values": {"plasma_frequency_eV": 2.43, "rms_fermi_velocity_1e5_m_per_s": 3.14, "resistivity_times_mean_free_path_1e-16_ohm_m2": 28.4, "lowest_plasma_frequency_eV": 2.1, "highest_plasma_frequency_eV": 2.63, "resistivity_times_mean_free_path_along_best_axis_1e-16_ohm_m2": 25.8, "resistivity_times_mean_free_path_along_worst_axis_1e-16_ohm_m2": 35.0}, "ground_state": {"method": "r²SCAN", "program": "dft", "energy_above_hull_meV_per_atom": 74, "magnetic_order": "none"}, "notes_on_the_results": {"notes": ["The plasma frequency is 2.63 eV at 8° from the normal to the bc plane, 2.54 along b and 2.10 at 8° from c, with a root mean square of 2.43. On their own k-mesh, these sums have 0.76 states per eV and atom at the Fermi level.", "The resistivity times λ is 25.8 × 10⁻¹⁶ Ω m² along b, 26.0 at 10° from the normal to the bc plane and 35.0 at 10° from c, with a harmonic mean of 28.4."]}, "run_times": {"this_property": ["r²SCAN single point with band energies, 10 runs (11 atoms, 150 k-points): from 24 s (bands at 186 k-points) to 3.2 min (bands at 1,814 k-points) on 16 vCPUs, summing to 14 min.", "BoltzTraP2, band interpolation and Boltzmann transport, 4 runs (11 atoms, 7 bands): from 3 s (186 irreducible k-points) to 8 s (1,370 irreducible k-points) on 4 vCPUs (Intel Xeon), summing to 18 s.", "BoltzTraP2, band interpolation and Boltzmann transport (11 atoms, 7 bands, 3,628 irreducible k-points): 77 s on 32 vCPUs (AMD EPYC).", "Together these used 4.3 vCPU-hours."]}}